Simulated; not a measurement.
{"formula": "ThCo9Si2", "space_group": "I4_1/amd", "property": "Bader charges", "method": {"name": "r²SCAN, with Bader's analysis of the density", "program": "our DFT code", "known_error": "In our tests on over 100 crystals, our DFT code's and VASP's mean charges of an element differed by 0.01 e in the median, and by about 0.3 e at most, in perchlorates, where our DFT code's match a calculation with all the electrons."}, "notes": ["Sites are numbered by element in the order of the structure's list, and are given only where an element's atoms differ by 0.05 e or more.", "A Bader charge is not an oxidation state: in a salt it's usually smaller, and in an alloy it also counts how the atoms share the space.", "Our own script averages the atoms' charges, and gives any maximum of the density on a bond between two like atoms of a non-metal or metalloid to those atoms.", "Electrons between the atoms, as in an electride, count as an atom's unless the density has a maximum there.", "The values leave out spin–orbit coupling.", "The remaining notes are on the crystal's structure and ground state.", "r²SCAN puts the magnetic metals Cr, Fe and Co too low in energy beside many of their compounds, so one that has been made can seem unstable, most of all where that element is among its competing phases.", "r²SCAN can give a metal moments that are too large, or that the real one lacks, and can choose the wrong order."], "values": {"mean_charges_e": {"Th": 1.8, "Co": -0.23, "Si": 0.11}, "charges_of_unlike_sites_e": {"Co1": -0.01, "Co2": -0.25}, "mean_basin_volumes_Å3": {"Th": 19.9, "Co": 11.9, "Si": 11.6}}, "structure": {"origin_choice": 2, "cell": {"a": 9.567, "c": 6.58}, "sites": [["Th", "4a", 0, 0.75, 0.125], ["Co", "4b", 0, 0.25, 0.375], ["Co", "32i", 0.1225, 0.0406, 0.1944], ["Si", "8d", 0, 0, 0.5]], "relaxed_in": "r²SCAN", "starting_structure": "a calculated one from the Materials Project"}, "ground_state": {"method": "r²SCAN", "program": "our DFT code", "energy_above_hull_meV_per_atom": 82, "magnetic_order": "ferromagnetic"}, "run_times": {"this_property": ["Our DFT code, r²SCAN single point with Bader charges, with its SCF unconverged (24 atoms, 320 k-points, spin-polarised): 4.9 min on 16 vCPUs (AMD EPYC).", "Our DFT code, r²SCAN single point with Bader charges (24 atoms, 320 k-points, spin-polarised): 5.8 min on 32 vCPUs (Intel Xeon).", "Together these used 4.4 vCPU-hours."]}}